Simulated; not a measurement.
{"step": "Al(CH3CH(CH2)CH3)3I* → Al(CH3CH(CH2)CH3)3* + I*", "abbreviations": {"CH3CH(CH2)CH3": "isobutyl, C4H9"}, "face": "Al₃Ta(110)", "about": "Part of a network of reactions for the thermal atomic layer deposition of Al3Ta on itself. The slab was cut from the crystal at rev-vdW-DF2's lattice (a = 3.846, c = 8.550 Å), and is 8.1 Å thick, with its lowest 57% of atoms held and Al outermost. In rev-vdW-DF2 it had the lowest surface energy of 23 endings of 9 low-index faces that aren't polar, each in its smallest cell, at chemical potentials midway between those of the film's equilibria with its two neighbouring solids. In rev-vdW-DF2's tests of this slab with Cl, CO and an adatom, a finer k-mesh than the energies' moved an energy of adsorption by up to 0.01 eV (0.7%), a wider cell (where the site was the same) by 0.01 eV (0.6%), and more held layers by 0.04 eV (2.3%), where the percentages are of those energies' mean size.", "method": "Plane-wave PAW DFT in our DFT code. rev-vdW-DF2 made the structures and vibrations, from starts that learned potentials proposed, and r²SCAN+rVV10, optB88-vdW and RPBE are single points on those structures. optB88-vdW is close kin to rev-vdW-DF2, so their agreement shows little, and RPBE has no dispersion, so it binds large fragments too weakly. A star marks what is adsorbed. Each fragment is alone in its cell on a clean face, where a film that grows is crowded and rough. Energies are electronic, with no zero-point energy unless they say so. The slab is Al88Ta24, with its lowest 64 atoms held, in a cell of 1.86 nm² by 27.5 Å, with a dipole correction. Its k-mesh is 2×2 shifted for structures and 3×3 shifted for energies, which are extrapolated from a Gaussian smearing of 0.2 eV. Each energy had a search for lower electronic states. rev-vdW-DF2's also tested for a magnet, and the other methods have spin only where it found one. Wavenumbers are with the slab held still, so by the reduced mass the stretch of a bond to one of its atoms is too low, by up to about half where that atom is much the lighter. Reactants and products are each at their lowest found, and apart, from runs that aren't among those timed here. For a metal complex that any cycle doses, a whole silane, H2, O2, O3 and N2O, that is only among the forms in which it lands from the gas. Atoms count as bonded within 1.22 times the sum of their covalent radii plus 0.1 Å, and hollows of different stacking aren't told apart.", "search": "The learned potential PET-MAD began 18 scans and 40 guesses with the bonds half made, and refined the lowest, which it also tried at 24 other places. DFT tried 1 of the lowest paths, and a lower one may exist. Moves between sites and conformers are taken to be faster than the step. One calculator jumped between all these structures, which is the likely cause of any warning on its trajectory's energy.", "known_errors": ["Against 15 barriers of small molecules on Ru, Rh, Ir and NiAl, derived from measurements (three are those of functionals that match molecular beams, one of them RPBE), the mean absolute error was 0.41 eV (46% of the mean size) in rev-vdW-DF2, 0.50 (55%) in r²SCAN+rVV10, 0.35 (39%) in optB88-vdW and 0.16 (18%) in RPBE. On average rev-vdW-DF2 put the 7 from the gas 0.56 eV (77%) too low, the 5 splittings on the surface 0.29 eV (31%) too low and the 3 recombinations 0.28 eV (22%) too high. In rev-vdW-DF2, 29 differences between them of over 0.2 eV (0.87 on average) were 58% off, and 86% had the right sign. So rev-vdW-DF2 missed our pass mark (0.2 eV and 25%, with differences under 50% off and 85% right in sign). RPBE met it. Trends between faces are barely tested. No measured case had a halogen, a precursor or a large ligand, or was on Mo or a silicide.", "In all 26 whole reactions that were checked against tabulated enthalpies (of metal halides, carbonyls and RuO₄), all four methods put the way from the gaseous precursor to the film too far uphill, by a mean 1.6 to 1.9 eV a molecule (47% to 57% of the mean size). Their spread doesn't show this error, and how it's shared among the steps is unknown.", "A random 162 steps were searched again on PET-MAD alone, about three times as hard and from another seed. In rev-vdW-DF2 its top was over 0.1 eV lower (about 14% of a typical barrier) in 24, and that much higher in 11. Only 10 of the lower ones were converged saddles that lead to the products, and those were at most 0.5 eV lower.", "As a test of the program alone, VASP made r²SCAN+rVV10 single points on the same structures for 1099 steps of smaller fragments without spin. Its barriers differed from our DFT code's by a mean 0.004 eV (0.6% of their mean size), and by at most 0.03."], "outcome": "On the lowest proposed path DFT couldn't converge this step's saddle, so the barrier is only an estimate, which may be too high or too low. The top is no stationary point: DFT relaxed it with its reacting coordinates held where PET-MAD's path was highest, and with springs on any other bond within the adsorbate that was about to part. ", "reaction_energy_eV": {"rev-vdW-DF2": -0.07, "r²SCAN+rVV10": -0.14, "optB88-vdW": 0.05, "RPBE": 0.19, "range": "0.33 eV, 293% of their mean size (0.19 eV without RPBE)", "signs": "differ"}, "in_rev-vdW-DF2": {"apart": {"Al(CH3CH(CH2)CH3)3I*": "I to 1 Al", "Al(CH3CH(CH2)CH3)3*": "Al to 2 Al and 1 Ta; C to 1 Al", "I*": "I to 2 Al"}, "at_the_top": {"bonds_to_the_slab_Å": {"I41–Al(s)": [2.83, 2.86]}, "own_bonds_Å": {"Al1–C2": 2.0, "C2–C5": 1.53, "C5–C7": 1.53, "C5–C11": 1.53, "Al1–C15": 1.98, "C15–C18": 1.54, "C18–C20": 1.53, "C18–C24": 1.53, "Al1–C28": 1.99, "C28–C31": 1.54, "C31–C33": 1.53, "C31–C37": 1.53}, "bader_charge_e": -0.82, "bader_charges_e": {"Al1": 2.21, "C2": -0.67, "C5": 0.08, "C7": 0.02, "C11": 0.02, "C15": -0.69, "C18": 0.1, "C20": 0.02, "C24": 0.01, "C28": -0.68, "C31": 0.09, "C33": 0.02, "C37": 0.02, "I41": -0.71}, "work_function_eV": {"clean": 4.01, "with_it": 3.95}, "largest_move_of_a_slab_atom_Å": 0.08, "wavenumbers_cm-1": "18 24 28 30 34 38 44 51 55 56 67 75 78 84 99 103 111 136 161 189 211 233 247 250 261 272 278 331 342 353 365 367 370 416 478 491 526 570 588 631 675 716 785 788 795 885 896 898 939 941 942 943 946 954 970 991 997 1002 1011 1016 1130 1158 1160 1161 1162 1167 1175 1185 1187 1245 1274 1294 1301 1319 1320 1341 1348 1351 1357 1364 1368 1382 1386 1395 1423 1427 1428 1433 1434 1438 1442 1444 1444 1450 1454 1456 2587 2855 2858 2873 2877 2899 2900 2902 2907 2913 2917 2919 2921 2929 2936 2958 2974 2975 2977 2981 2987 2989 2990 2996 3001 3001 3009", "structure_Å": "Al1 0.00 0.00 4.91; C2 -0.87 0.26 3.13; H3 -0.18 0.88 2.52; H4 -0.93 -0.73 2.64; C5 -2.25 0.92 3.18; H6 -2.50 1.28 2.14; C7 -2.27 2.17 4.05; H8 -1.47 2.87 3.77; H9 -2.13 1.91 5.12; H10 -3.24 2.70 3.97; C11 -3.37 -0.06 3.55; H12 -3.24 -0.44 4.58; H13 -4.35 0.43 3.50; H14 -3.38 -0.92 2.87; C15 1.52 1.09 5.58; H16 2.15 0.37 6.14; H17 1.06 1.71 6.37; C18 2.42 1.97 4.69; H19 3.17 2.45 5.35; C20 1.64 3.09 4.00; H21 1.08 3.70 4.72; H22 0.92 2.68 3.27; H23 2.32 3.76 3.45; C24 3.19 1.12 3.67; H25 3.77 0.33 4.16; H26 3.89 1.75 3.09; H27 2.49 0.64 2.96; C28 -0.83 -1.23 6.23; H29 -1.92 -1.02 6.24; H30 -0.47 -0.93 7.24; C31 -0.61 -2.75 6.05; H32 -1.20 -3.28 6.82; C33 -1.10 -3.24 4.69; H34 -2.14 -2.96 4.50; H35 -0.48 -2.82 3.87; H36 -1.02 -4.34 4.61; C37 0.86 -3.11 6.28; H38 1.02 -4.20 6.18; H39 1.51 -2.62 5.53; H40 1.20 -2.81 7.28; I41 2.68 -2.76 2.56; Al(s) 1.45 -2.06 0.08; Al(s) 3.60 -3.76 0.08"}}, "notes": ["Whatever has over nine atoms other than H is in a wider cell than the rest. Each energy is taken against its own cell's clean slab."], "run_times": ["a search for a fragment's poses with the learned potential PET-MAD (153 atoms): 1,593 s on 16 vCPUs (AMD EPYC).", "a search for a step's saddles with the learned potential PET-MAD (153 atoms): 3,148 s on 16 vCPUs (Intel Xeon).", "rev-vdW-DF2 search for a saddle and its ends in our DFT code, with the learned potential PET-MAD choosing the steps (153 atoms): 13,776 s on 16 vCPUs (Intel Xeon).", "rev-vdW-DF2 relaxation of a slab in our DFT code (112 atoms): 74 s on 16 vCPUs (AMD EPYC).", "rev-vdW-DF2 single point on a slab in our DFT code, with a search for lower electronic states, 2 runs (112 atoms): 42 to 577 s each on 16 vCPUs (AMD EPYC).", "r²SCAN+rVV10 single point on a slab in our DFT code, with a search for lower electronic states, 2 runs (112 to 153 atoms): 257 to 712 s each on 16 vCPUs (AMD EPYC, Intel Xeon).", "optB88-vdW single point on a slab in our DFT code, with a search for lower electronic states, 2 runs (112 to 153 atoms): 103 to 228 s each on 16 vCPUs (AMD EPYC, Intel Xeon).", "RPBE single point on a slab in our DFT code, with a search for lower electronic states, 2 runs (112 to 153 atoms): 89 to 113 s each on 16 vCPUs (AMD EPYC, Intel Xeon).", "a run of our DFT code that needed more memory (153 atoms): 300 s on 16 vCPUs (AMD EPYC).", "rev-vdW-DF2 single point on a slab in our DFT code, with a search for lower electronic states (153 atoms): 583 s on 32 vCPUs (Intel Xeon).", "rev-vdW-DF2 force constants of an adsorbate by finite differences in our DFT code, 7 runs (153 atoms): 893 to 3,150 s each on 16 vCPUs (AMD EPYC, Intel Xeon)."]}